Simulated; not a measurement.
{"step": "CH3CH2OH* → CH2CH2OH* + H*", "face": "Ni(111)", "about": "Part of a network of reactions for the thermal atomic layer deposition of Ni on itself. The slab was cut from the crystal at rev-vdW-DF2's lattice (a = 3.497 Å), and is 6.1 Å thick, with its lowest 50% of atoms held. It's a magnet in rev-vdW-DF2, with up to 0.7 μB on an atom, and the learned potentials that proposed its structures take no spin. In rev-vdW-DF2's tests of this slab with Cl, CO and an adatom, a finer k-mesh than the energies' moved an energy of adsorption by up to 0.01 eV (0.8%), a wider cell (where the site was the same) by 0.007 eV (0.4%), and more held layers by 0.01 eV (0.6%), where the percentages are of those energies' mean size. r²SCAN+rVV10 makes the clean slab a stronger magnet than rev-vdW-DF2 does (0.81 μB an atom against 0.65), and can stand apart on it: counted from CH₄ and H₂, it puts a C atom 0.48 eV higher, against at most 0.13 on the pure metals without spin.", "method": "Plane-wave PAW DFT in our DFT code. rev-vdW-DF2 made the structures and vibrations, from starts that learned potentials proposed, and r²SCAN+rVV10, optB88-vdW and RPBE are single points on those structures. optB88-vdW is close kin to rev-vdW-DF2, so their agreement shows little, and RPBE has no dispersion, so it binds large fragments too weakly. A star marks what is adsorbed. Each fragment is alone in its cell on a clean face, where a film that grows is crowded and rough. Energies are electronic, with no zero-point energy unless they say so. The slab is Ni64, with its lowest 32 atoms held, in a cell of 0.85 nm² by 22.5 Å, with a dipole correction. Its k-mesh is 2×2 shifted for structures and 3×3 shifted for energies, which are extrapolated from a Gaussian smearing of 0.2 eV. Each energy had a search for lower electronic states. rev-vdW-DF2's also tested for a magnet, and the other methods have spin only where it found one. Wavenumbers are with the slab held still, so by the reduced mass the stretch of a bond to one of its atoms is too low, by up to about half where that atom is much the lighter. Reactants and products are each at their lowest found, and apart, from runs that aren't among those timed here. Free molecules and solids were relaxed in rev-vdW-DF2 too, in cells and meshes of their own, and each method has one cutoff for them and the slab. Atoms count as bonded within 1.22 times the sum of their covalent radii plus 0.1 Å, and hollows of different stacking aren't told apart.", "search": "The learned potential PET-MAD began 18 scans and 40 guesses with the bonds half made, and refined the lowest, which it also tried at 24 other places. Another learned potential climbed from 32 copies of the lowest tops. DFT tried 1 of the lowest paths, and a lower one may exist. Moves between sites and conformers are taken to be faster than the step. One calculator jumped between all these structures, which is the likely cause of any warning on its trajectory's energy.", "known_errors": ["Against 15 barriers of small molecules on Ru, Rh, Ir and NiAl, derived from measurements (three are those of functionals that match molecular beams, one of them RPBE), the mean absolute error was 0.41 eV (46% of the mean size) in rev-vdW-DF2, 0.50 (55%) in r²SCAN+rVV10, 0.35 (39%) in optB88-vdW and 0.16 (18%) in RPBE. On average rev-vdW-DF2 put the 7 from the gas 0.56 eV (77%) too low, the 5 splittings on the surface 0.29 eV (31%) too low and the 3 recombinations 0.28 eV (22%) too high. In rev-vdW-DF2, 29 differences between them of over 0.2 eV (0.87 on average) were 58% off, and 86% had the right sign. So rev-vdW-DF2 missed our pass mark (0.2 eV and 25%, with differences under 50% off and 85% right in sign). RPBE met it. Trends between faces are barely tested. No measured case had a halogen, a precursor or a large ligand, or was on Mo or a silicide.", "A random 162 steps were searched again on PET-MAD alone, about three times as hard and from another seed. In rev-vdW-DF2 its top was over 0.1 eV lower (about 14% of a typical barrier) in 24, and that much higher in 11. Only 10 of the lower ones were converged saddles that lead to the products, and those were at most 0.5 eV lower.", "As a test of the program alone, VASP made r²SCAN+rVV10 single points on the same structures for 1099 steps of smaller fragments without spin. Its barriers differed from our DFT code's by a mean 0.004 eV (0.6% of their mean size), and by at most 0.03."], "outcome": "The top is a saddle that was converged on DFT's forces, with a negative curvature along its mode. DFT relaxations from its two sides gave the structures before and after it. Those could stop at 0.05 eV/Å, so either may be a shelf and no true minimum.", "top_above_the_reactants_eV": {"rev-vdW-DF2": 0.78, "r²SCAN+rVV10": 0.79, "optB88-vdW": 0.87, "RPBE": 1.09, "range": "0.31 eV, 35% of their mean size (0.09 eV without RPBE)"}, "top_above_the_free_molecule_eV": {"rev-vdW-DF2": 0.12, "r²SCAN+rVV10": -0.04, "optB88-vdW": 0.14, "RPBE": 1.17, "range": "1.21 eV, 329% of their mean size (0.18 eV without RPBE)", "signs": "differ"}, "reaction_energy_eV": {"rev-vdW-DF2": 0.13, "r²SCAN+rVV10": 0.1, "optB88-vdW": 0.19, "RPBE": 0.47, "range": "0.37 eV, 166% of their mean size (0.09 eV without RPBE)", "signs": "agree"}, "rates": {"about": "By transition-state theory, at kT/h over the highest in free energy of the top and the two sides, with no tunnelling, diffusion or count of equivalent paths. Where two fragments meet, a constant is per site, and is to be multiplied by both coverages. The adsorbate's atoms vibrate harmonically on a rigid slab, with imaginary modes and those under 50 cm⁻¹ raised to that, which understates the entropy of what is loosely bound.", "°C": [200, 300, 400], "forward": {"rev-vdW-DF2_zero_point_change_to_the_top_eV": -0.16, "rev-vdW-DF2_prefactor_over_the_top_at_300_°C_per_s": "5.6e+11", "log10_rate_constant_per_s": {"rev-vdW-DF2": [5.1, 6.3, 7.1], "r²SCAN+rVV10": [5.0, 6.2, 7.0], "optB88-vdW": [4.1, 5.4, 6.4], "RPBE": [1.8, 3.5, 4.8], "range": [3.3, 2.8, 2.3], "range_without_RPBE": [1.0, 0.9, 0.7]}}, "backward": {"rev-vdW-DF2_zero_point_change_to_the_top_eV": -0.03, "rev-vdW-DF2_prefactor_over_the_top_at_300_°C_per_s": "1.1e+13", "log10_rate_constant_per_s": {"rev-vdW-DF2": [6.4, 7.6, 8.5], "r²SCAN+rVV10": [5.9, 7.2, 8.1], "optB88-vdW": [6.1, 7.3, 8.2], "RPBE": [6.7, 7.8, 8.7], "range": [0.8, 0.6, 0.6], "range_without_RPBE": [0.5, 0.4, 0.4]}}, "from_the_gas": {"about": "Of an ideal gas that is trapped at every collision, and then either leaves or takes this step, on 15 sites a nm².", "collisions_per_site_and_s_at_10_Pa": [12000.0, 11000.0, 10000.0], "log10_chance_per_collision": {"rev-vdW-DF2": [-4.8, -4.6, -4.5], "r²SCAN+rVV10": [-3.0, -3.2, -3.3], "optB88-vdW": [-5.0, -4.8, -4.7], "RPBE": [-15.9, -13.8, -12.3], "range": [12.9, 10.6, 9.0], "range_without_RPBE": [2.0, 1.6, 1.4]}}}, "in_rev-vdW-DF2": {"apart": {"CH3CH2OH*": "O to 1 Ni", "CH2CH2OH*": "C to 1 Ni; O to 1 Ni", "H*": "H to 3 Ni"}, "along_the_path": {"before": {"eV_against_the_top_on_the_structures_mesh": -0.78, "parting_C1–H2_Å": 1.11, "bonded": "O to 1 Ni"}, "top": {"eV_against_the_top_on_the_structures_mesh": 0.0, "parting_C1–H2_Å": 1.54, "bonded": "C to 1 Ni; H to 1 Ni; O to 1 Ni"}, "after": {"eV_against_the_top_on_the_structures_mesh": -0.6, "parting_C1–H2_Å": 2.81, "bonded": "C to 2 Ni; H to 3 Ni; O to 1 Ni"}}, "at_the_top": {"bonds_to_the_slab_Å": {"C1–Ni(s)": [2.11], "H2–Ni(s)": [1.56], "O8–Ni(s)": [2.1]}, "own_bonds_Å": {"C1–H3": 1.1, "C1–H4": 1.1, "C1–C5": 1.51, "C5–H6": 1.1, "C5–H7": 1.1, "C5–O8": 1.45, "O8–H9": 0.98}, "bader_charge_e": -0.12, "bader_charges_e": {"C1": -0.14, "H2": -0.06, "H3": 0.04, "H4": 0.05, "C5": 0.45, "H6": 0.02, "H7": 0.02, "O8": -1.05, "H9": 0.56}, "work_function_eV": {"clean": 5.33, "with_it": 4.14}, "d_band_centre_of_the_bonded_atoms_when_clean_eV": -1.46, "moment_of_the_cell_μB": {"clean": 41.45, "with_it": 40.83}, "largest_move_of_a_slab_atom_Å": 0.17, "wavenumbers_cm-1": "912i 78 112 121 189 231 333 382 464 559 732 869 905 1014 1082 1096 1200 1229 1366 1376 1438 1597 2895 2931 2947 3007 3581", "structure_Å": "C1 0.00 0.00 2.27; H2 -0.82 -0.65 1.14; H3 -0.02 -0.97 2.79; H4 1.02 0.40 2.33; C5 -1.01 0.94 2.86; H6 -0.79 1.12 3.93; H7 -2.04 0.54 2.77; O8 -0.92 2.22 2.18; H9 -1.65 2.80 2.47; Ni(s) 0.21 0.03 0.17; Ni(s) -1.05 2.21 0.08"}}, "notes": ["No barrier was sought between the gas and its adsorbed state."], "run_times": ["a search for a fragment's poses with the learned potential PET-MAD (73 atoms): 750 s on 16 vCPUs (Intel Xeon).", "a search for a step's saddles with the learned potential PET-MAD (73 atoms): 1,789 s on 16 vCPUs (Intel Xeon).", "rev-vdW-DF2 search for a saddle and its ends in our DFT code, with the learned potential PET-MAD choosing the steps (73 atoms): 861 s on 16 vCPUs (AMD EPYC).", "rev-vdW-DF2 relaxation of a slab in our DFT code (64 atoms): 78 s on 16 vCPUs (AMD EPYC).", "rev-vdW-DF2 single point on a slab in our DFT code, with a search for lower electronic states, 3 runs (64 to 73 atoms): 145 to 196 s each on 16 vCPUs (AMD EPYC, Intel Xeon).", "r²SCAN+rVV10 single point on a slab in our DFT code, with a search for lower electronic states, 2 runs (64 to 73 atoms): 384 to 550 s each on 16 vCPUs (AMD EPYC, Intel Xeon).", "optB88-vdW single point on a slab in our DFT code, with a search for lower electronic states, 2 runs (64 to 73 atoms): 158 to 322 s each on 16 vCPUs (AMD EPYC, Intel Xeon).", "RPBE single point on a slab in our DFT code, with a search for lower electronic states, 2 runs (64 to 73 atoms): 316 to 318 s each on 16 vCPUs (Intel Xeon).", "searches for saddles and their ends with a learned potential, and not DFT (73 atoms): 21 s on one shared H100.", "rev-vdW-DF2 force constants of an adsorbate by finite differences in our DFT code, 2 runs (73 atoms): 494 to 668 s each on 16 vCPUs (AMD EPYC, Intel Xeon)."]}